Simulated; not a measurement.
{"formula": "K4MnF6", "space_group": "R-3c", "property": "band gap", "method": {"name": "HSE06, without phonons or spin–orbit coupling", "program": "dft"}, "notes": ["The least direct gap is taken within one spin.", "Excitations within a partly filled d shell can absorb light far below this gap.", "Coordinates of k are in the reciprocal axes of the conventional cell.", "The remaining notes are on the crystal's structure and ground state.", "r²SCAN+U can choose the wrong magnetic order, or give one to a crystal that really has none."], "caution": "The crystal's structure or ground state is in some doubt; see the notes after the results.", "structure": {"cell": {"a": 10.122, "c": 12.628}, "sites": [["K", "6a", 0, 0, 0.25], ["K", "18e", 0.3647, 0, 0.25], ["Mn", "6b", 0, 0, 0], ["F", "36f", 0.025, 0.1821, 0.4019]], "relaxed_in": "r²SCAN+U (U = 1.7 eV on Mn)", "starting_structure": "a calculated one from the Alexandria database"}, "values": {"band_gap_eV": 4.94, "gap_type": "indirect", "valence_top_at": "zone-boundary point k = (0, 0.5, 1)", "conduction_bottom_at": "Γ", "least_direct_gap_eV": 5.0, "least_direct_gap_at": "Γ", "sizes_of_the_largest_moments_within_atomic_spheres_μB": {"Mn": 4.27}}, "ground_state": {"method": "r²SCAN+U", "program": "dft", "energy_above_hull_meV_per_atom": 8, "band_gap_eV": 3.87, "magnetic_order": "ferromagnetic", "kind_of_order_is_decided_in_this_method": false}, "notes_on_the_results": {"notes": ["Both edges belong to the majority spin.", "The remaining notes are on the crystal's structure and ground state.", "The magnetic order is undecided, since the lowest states are too close to rank with confidence.", "The gap depends on the order: in r²SCAN+U and on the same k-points, another state, with opposed spins and no net moment, has a gap that is 0.13 eV wider."], "on_the_method": {"known_error": "We have no test on such salts of divalent manganese, and in our tests on ten ionic halides without moments, to which it gave 4 to 6 eV, HSE06 was 1.1 to 2.6 eV narrower than the measured band gap."}}, "run_times": {"this_property": ["HSE06 single point with band energies (22 atoms, 3×3×3 k-mesh, bands at 3 k-points, spin-polarised): 65 s on 16 vCPUs (AMD EPYC)."]}}